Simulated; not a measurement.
{"formula": "CaMn2ZrO6", "space_group": "R3", "property": "magnetic ordering temperature, exchange couplings and magnons", "method": {"name": "r²SCAN linear response, with a classical Monte Carlo", "program": "The DFT code and UppASD 6.0.2"}, "notes": ["These values belong to the calculated collinear order, which may well not be the real one, and another order would have others.", "The spins are turned slightly, with all the electrons free to relax, and the energy is mapped on E = −Σ J e·e over pairs of unit vectors, so a positive J favours parallel spins.", "The response leaves out the U with which the crystal was relaxed.", "The model leaves out anisotropy, which can hold a collinear order against a small gain.", "The Curie–Weiss temperature is much rougher than an ordering temperature, and can have the wrong sign where couplings compete.", "A coupling's neighbours are the number of such pairs that an atom of its first site has, on average.", "An element's sites are numbered as they come in the structure.", "The remaining notes are on the crystal's structure and ground state.", "In our tests on oxides, the gap in r²SCAN with a U missed measured ones by 0.5 eV on average, and was about as often too wide as too narrow.", "r²SCAN+U can choose the wrong magnetic order, or give one to a crystal that really has none."], "caution": "Some of these results are doubtful; see the notes after them.", "structure": {"cell": {"a": 5.314, "c": 14.244}, "sites": [["Ca", "3a", 0, 0, 0], ["Mn", "3a", 0, 0, 0.2171], ["Mn", "3a", 0, 0, 0.7273], ["Zr", "3a", 0, 0, 0.516], ["O", "9b", 0.0452, 0.3625, 0.7988], ["O", "9b", 0.0833, 0.7438, 0.287]], "relaxed_in": "r²SCAN+U (U = 1.7 eV on Mn)", "starting_structure": "a calculated one from the Alexandria database"}, "values": {"curie_temperature_K": null, "mean_field_temperature_K": null, "curie_weiss_temperature_K": 168, "model_keeps_the_order": false, "magnon_bandwidth_meV": null, "mean_spins_with_what_they_induce_μB": {"Mn1": 3.35, "Mn2": 4.65}, "chief_couplings": [{"pair": "Mn1–Mn2", "distance_Å": 3.79, "neighbours": 3, "J_meV": -1.6}, {"pair": "Mn1–Mn2", "distance_Å": 3.97, "neighbours": 3, "J_meV": 18.3}, {"pair": "Mn2–Mn2", "distance_Å": 5.31, "neighbours": 6, "J_meV": -0.6}, {"pair": "Mn2–Mn2", "distance_Å": 5.65, "neighbours": 6, "J_meV": 0.45}, {"pair": "Mn2–Mn2", "distance_Å": 7.76, "neighbours": 6, "J_meV": -0.9}]}, "ground_state": {"method": "r²SCAN+U", "program": "dft", "energy_above_hull_meV_per_atom": 74, "magnetic_order": "ferromagnetic"}, "notes_on_the_results": {"notes": ["In this calculation it is an insulator. The moment on Zr (0.10 μB) counts as induced, and not as a spin. Induced moments are by Hirshfeld's partitioning.", "All of one atom's couplings add up to: Mn1 +50.2, Mn2 +43.9 meV. The model fades them out between 7 and 14 Å, and each sum is of the faded ones, though the chief couplings are given whole.", "Cooled in UppASD, the model ends in another collinear order, 5.9 meV per spin below this order. That gain is 20.1% of the cooled state's energy. In that state the Mn1–Mn2 pairs at 3.79 Å that are parallel in this order have a mean cosine of −1.00, and the Mn2–Mn2 pairs at 7.76 Å that are parallel in this order have a mean cosine of −1.00.", "In a classical Monte Carlo (UppASD) the cooled state orders at 136 K, against 228 K in mean field. Since that state isn't the collinear order that was calculated, neither of its temperatures is given as a value. Couplings from small turns may not hold so far from the calculated order, so they suggest only that turning some spins would lower it.", "The response is on a k-mesh of 245 points, with a smearing of 0.05 eV.", "With the same couplings, quantum spins that all had one S would have mean-field and Curie–Weiss temperatures (S + 1)/S times as large as these classical ones. But the model's moments differ in size, and if the real spins do too, no such factor holds.", "For Cr, Mn, Fe and Ni, r²SCAN's couplings are usually too strong (judging by Alaei et al., arXiv:2504.15764). Classical spins order too low, which partly hides that in the temperature."]}, "run_times": {"this_property": ["r²SCAN single point (10 atoms, 5×5×5 k-mesh, spin-polarised, light settings): 12 s on 4 vCPUs (AMD EPYC).", "r²SCAN single point with exchange couplings (10 atoms, 245 k-points, spin-polarised): 5.5 min on 4 vCPUs (Intel Xeon).", "UppASD, classical Heisenberg Monte Carlo temperature scan with the model's ground state (2 spins and 188 couplings per cell, supercells of some thousands of spins): 3.3 min on 2 vCPUs (AMD EPYC).", "Together these used 29 vCPU-minutes."]}}